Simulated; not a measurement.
{"formula": "BaLaPuO6", "space_group": "P-31c", "property": "Bader charges", "method": {"name": "r²SCAN+U (U = 1 eV on Pu), with Bader's analysis of the density", "program": "our DFT code", "known_error": "In our tests on over 100 crystals, our DFT code's and VASP's mean charges of an element differed by 0.01 e in the median, and by about 0.3 e at most, in perchlorates, where our DFT code's match a calculation with all the electrons."}, "notes": ["A Bader charge is not an oxidation state: in a salt it's usually smaller, and in an alloy it also counts how the atoms share the space.", "Our own script averages the atoms' charges, and gives any maximum of the density on a bond between two like atoms of a non-metal or metalloid to those atoms.", "The values leave out spin–orbit coupling.", "The remaining notes are on the crystal's structure and ground state.", "With spin–orbit coupling a gap in r²SCAN+U is usually too narrow, so it needn't be nearer the real one than the gap without.", "r²SCAN+U can choose the wrong magnetic order, or give one to a crystal that really has none."], "caution": "The crystal's structure or ground state is in some doubt; see the notes after the results.", "values": {"mean_charges_e": {"Ba": 1.68, "La": 2.16, "Pu": 2.73, "O": -1.1}, "mean_basin_volumes_Å3": {"Ba": 26.7, "La": 20.5, "Pu": 13.2, "O": 17.4}}, "structure": {"cell": {"a": 6.09, "c": 10.26}, "sites": [["Ba", "2b", 0, 0, 0], ["La", "2c", "1/3", "2/3", 0.25], ["Pu", "2d", "2/3", "1/3", 0.25], ["O", "12i", 0.0493, 0.3975, 0.6446]], "relaxed_in": "r²SCAN+U (U = 1 eV on Pu)", "starting_structure": "a calculated one from the Alexandria database"}, "ground_state": {"method": "r²SCAN+U", "program": "our DFT code", "energy_above_hull_meV_per_atom": 105, "magnetic_order": "ferromagnetic", "kind_of_order_is_decided_in_this_method": false}, "notes_on_the_results": {"notes": ["The remaining notes are on the crystal's structure and ground state.", "The ground state's moments on plutonium are the spins alone, without the orbital moments that spin–orbit coupling brings. The real moments on plutonium, and their order, may be quite different, or they may vanish.", "The magnetic order is undecided, since the lowest states are too close to rank with confidence."]}, "run_times": {"this_property": ["Our DFT code, r²SCAN+U single point with Bader charges (18 atoms, 144 k-points, spin-polarised): 23 s on 16 vCPUs (AMD EPYC)."]}}